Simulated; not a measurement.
{"step": "CCCC* → CCC* + C*", "face": "CsCl-type RuSi(110)", "about": "Part of a survey of atoms and small clusters of C, B, Si and P, some with N or O, which a precursor or co-reactant might leave in the thermal atomic layer deposition of RuSi on itself. The slab was cut from the crystal at rev-vdW-DF2's lattice (a = 2.931 Å), and is 6.3 Å thick, with its lowest 50% of atoms held and Ru and Si outermost. In rev-vdW-DF2 it had the lowest surface energy of 8 endings of 5 low-index faces that aren't polar, each in its smallest cell, at chemical potentials midway between those of the film's equilibria with its two neighbouring solids. In rev-vdW-DF2's tests of this slab with Cl, CO and an adatom, a finer k-mesh than the energies' moved an energy of adsorption by up to 0.03 eV (1.5%), a wider cell (where the site was the same) by 0.02 eV (1.1%), and more held layers by 0.04 eV (2.2%), where the percentages are of those energies' mean size. The film is taken to be this form of the crystal, though it may grow in another, or be amorphous.", "method": "Plane-wave PAW DFT in our DFT code. rev-vdW-DF2 made the structures and vibrations, from starts that learned potentials proposed, and r²SCAN+rVV10, optB88-vdW and RPBE are single points on those structures. optB88-vdW is close kin to rev-vdW-DF2, so their agreement shows little, and RPBE has no dispersion, so it binds large fragments too weakly. A star marks what is adsorbed. Each fragment is alone in its cell on a clean face, where a film that grows is crowded and rough. Energies are electronic, with no zero-point energy unless they say so. The slab is Ru32Si32, with its lowest 32 atoms held, in a cell of 0.97 nm² by 22.5 Å, with a dipole correction. Its k-mesh is 2×2 shifted for structures and 3×3 for energies, which are extrapolated from a Gaussian smearing of 0.2 eV. Each energy had a search for lower electronic states. rev-vdW-DF2's also tested for a magnet, and the other methods have spin only where it found one. Wavenumbers are with the slab held still, so by the reduced mass the stretch of a bond to one of its atoms is too low, by up to about half where that atom is much the lighter. Reactants and products are each at their lowest found, and apart, from runs that aren't among those timed here. Atoms count as bonded within 1.22 times the sum of their covalent radii plus 0.1 Å, and hollows of different stacking aren't told apart.", "search": "The learned potential PET-MAD began 18 scans and 40 guesses with the bonds half made, and refined the lowest, which it also tried at 24 other places. Another learned potential climbed from 32 copies of the lowest tops. DFT tried 4 of the lowest paths, and a lower one may exist. Moves between sites and conformers are taken to be faster than the step. One calculator jumped between all these structures, which is the likely cause of any warning on its trajectory's energy.", "known_errors": ["Against 15 barriers of small molecules on Ru, Rh, Ir and NiAl, derived from measurements (three are those of functionals that match molecular beams, one of them RPBE), the mean absolute error was 0.41 eV (46% of the mean size) in rev-vdW-DF2, 0.50 (55%) in r²SCAN+rVV10, 0.35 (39%) in optB88-vdW and 0.16 (18%) in RPBE. On average rev-vdW-DF2 put the 7 from the gas 0.56 eV (77%) too low, the 5 splittings on the surface 0.29 eV (31%) too low and the 3 recombinations 0.28 eV (22%) too high. In rev-vdW-DF2, 29 differences between them of over 0.2 eV (0.87 on average) were 58% off, and 86% had the right sign. So rev-vdW-DF2 missed our pass mark (0.2 eV and 25%, with differences under 50% off and 85% right in sign). RPBE met it. Trends between faces are barely tested. No measured case had a halogen, a precursor or a large ligand, or was on Mo or a silicide.", "No measured case had B, Si, P, a bare cluster or a C–C scission, and the error in an energy of formation grows with each atom.", "A random 162 steps were searched again on PET-MAD alone, about three times as hard and from another seed. In rev-vdW-DF2 its top was over 0.1 eV lower (about 14% of a typical barrier) in 24, and that much higher in 11. Only 10 of the lower ones were converged saddles that lead to the products, and those were at most 0.5 eV lower.", "As a test of the program alone, VASP made r²SCAN+rVV10 single points on the same structures for 1099 steps of smaller fragments without spin. Its barriers differed from our DFT code's by a mean 0.004 eV (0.6% of their mean size), and by at most 0.03."], "outcome": "The top is a saddle that was converged on DFT's forces, with a negative curvature along its mode. DFT relaxations from its two sides gave the structures before and after it. Those could stop at 0.05 eV/Å, so either may be a shelf and no true minimum.", "top_above_the_reactants_eV": {"rev-vdW-DF2": 1.54, "r²SCAN+rVV10": 1.58, "optB88-vdW": 1.49, "RPBE": 1.69, "range": "0.20 eV, 13% of their mean size (0.09 eV without RPBE)"}, "reaction_energy_eV": {"rev-vdW-DF2": 0.1, "r²SCAN+rVV10": -0.09, "optB88-vdW": 0.27, "RPBE": 0.35, "range": "0.44 eV, 217% of their mean size (0.36 eV without RPBE)", "signs": "differ"}, "rates": {"about": "By transition-state theory, at kT/h over the highest in free energy of the top and the two sides, with no tunnelling, diffusion or count of equivalent paths. Where two fragments meet, a constant is per site, and is to be multiplied by both coverages. The adsorbate's atoms vibrate harmonically on a rigid slab, with imaginary modes and those under 50 cm⁻¹ raised to that, which understates the entropy of what is loosely bound.", "°C": [200, 300, 400], "forward": {"rev-vdW-DF2_zero_point_change_to_the_top_eV": -0.07, "rev-vdW-DF2_prefactor_over_the_top_at_300_°C_per_s": "9.7e+12", "log10_rate_constant_per_s": {"rev-vdW-DF2": [-2.7, 0.1, 2.0], "r²SCAN+rVV10": [-3.2, -0.3, 1.7], "optB88-vdW": [-2.2, 0.5, 2.4], "RPBE": [-4.4, -1.3, 0.9], "range": [2.2, 1.8, 1.5], "range_without_RPBE": [1.0, 0.8, 0.7]}}, "backward": {"rev-vdW-DF2_zero_point_change_to_the_top_eV": -0.03, "rev-vdW-DF2_prefactor_over_the_top_at_300_°C_per_s": "1.1e+13", "log10_rate_constant_per_s": {"rev-vdW-DF2": [-2.0, 0.7, 2.5], "r²SCAN+rVV10": [-4.5, -1.4, 0.8], "optB88-vdW": [0.4, 2.7, 4.3], "RPBE": [-1.0, 1.5, 3.3], "range": [4.9, 4.1, 3.5], "range_without_RPBE": [4.9, 4.1, 3.5]}}}, "in_rev-vdW-DF2": {"apart": {"CCCC*": "C to 2 Ru and 1 Si (×2); C to 1 Ru (×2)", "C*": "C to 3 Ru and 2 Si", "CCC*": "C to 2 Ru and 1 Si (×2); C to 1 Ru"}, "along_the_path": {"before": {"eV_against_the_top_on_the_structures_mesh": -0.94, "parting_C3–C4_Å": 1.46, "bonded": "C to 2 Ru and 1 Si (×2); C to 2 Ru; C to 1 Ru and 1 Si"}, "top": {"eV_against_the_top_on_the_structures_mesh": 0.0, "parting_C3–C4_Å": 2.18, "bonded": "C to 2 Ru and 1 Si (×2); C to 2 Ru; C to 1 Ru and 1 Si"}, "after": {"eV_against_the_top_on_the_structures_mesh": -0.69, "parting_C3–C4_Å": 3.0, "bonded": "C to 2 Ru and 1 Si (×3); C to 2 Ru"}}, "at_the_top": {"bonds_to_the_slab_Å": {"C1–Si(s)": [1.82], "C1–Ru(s)": [2.17, 2.19], "C2–Ru(s)": [2.24, 2.28], "C3–Si(s)": [1.87], "C3–Ru(s)": [2.26], "C4–Si(s)": [1.82], "C4–Ru(s)": [1.99, 2.02]}, "own_bonds_Å": {"C1–C2": 1.34, "C2–C3": 1.34}, "bader_charge_e": -2.95, "bader_charges_e": {"C1": -0.9, "C2": -0.28, "C3": -0.67, "C4": -1.09}, "work_function_eV": {"clean": 5.14, "with_it": 5.07}, "d_band_centre_of_the_bonded_atoms_when_clean_eV": -1.33, "largest_move_of_a_slab_atom_Å": 1.46, "wavenumbers_cm-1": "348i 253 312 341 366 425 468 514 544 676 1226 1624", "structure_Å": "C1 0.00 0.00 1.24; C2 -0.97 0.81 1.68; C3 -1.50 2.03 1.52; C4 0.00 3.47 0.87; Si(s) 1.54 -0.96 1.14; Ru(s) -1.70 -0.45 -0.07; Ru(s) 0.04 1.71 -0.10; Si(s) -2.82 2.19 0.20; Si(s) -1.23 4.51 0.02; Ru(s) 1.63 4.15 -0.06"}}, "notes_on_the_results": {"doubts": ["CCCC* moves an atom of the slab by 1.09 Å, so it doesn't simply lie on the face as that was cut.", "The top moves an atom of the slab by 1.46 Å, so it doesn't simply lie on the face as that was cut."]}, "run_times": ["a search for a fragment's poses with the learned potential PET-MAD (68 atoms): 201 s on 16 vCPUs (AMD EPYC).", "a search for a step's saddles with the learned potential PET-MAD (68 atoms): 621 s on 16 vCPUs (Intel Xeon).", "rev-vdW-DF2 search for a saddle and its ends in our DFT code, with the learned potential PET-MAD choosing the steps, 2 runs (68 atoms): 264 to 1,856 s each on 16 vCPUs (AMD EPYC, Intel Xeon).", "rev-vdW-DF2 relaxation of a slab in our DFT code (64 atoms): 22 s on 16 vCPUs (AMD EPYC).", "rev-vdW-DF2 single point on a slab in our DFT code, with a search for lower electronic states, 3 runs (64 to 68 atoms): 13 to 419 s each on 16 vCPUs (AMD EPYC, Intel Xeon).", "r²SCAN+rVV10 single point on a slab in our DFT code, with a search for lower electronic states, 2 runs (64 to 68 atoms): 57 to 358 s each on 16 vCPUs (AMD EPYC, Intel Xeon).", "optB88-vdW single point on a slab in our DFT code, with a search for lower electronic states, 2 runs (64 to 68 atoms): 25 to 34 s each on 16 vCPUs (AMD EPYC).", "RPBE single point on a slab in our DFT code, with a search for lower electronic states, 2 runs (64 to 68 atoms): 15 to 28 s each on 16 vCPUs (AMD EPYC).", "searches for saddles and their ends with a learned potential, and not DFT (68 atoms): 26 s on one shared H100.", "rev-vdW-DF2 force constants of an adsorbate by finite differences in our DFT code (68 atoms): 302 s on 16 vCPUs (AMD EPYC)."]}